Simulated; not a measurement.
{"formula": "Y3Ag2Ga3", "space_group": "Cmcm", "property": "orbital make-up of the electronic states", "method": {"name": "r²SCAN, with Löwdin's projections of the states", "program": "our DFT code", "known_error": "In our tests on 61 crystals, our DFT code and VASP agreed within 0.05 eV on a centre and 1 point on a share nine times in ten, but another choice of orbitals often changes a share by 10 to 60% of itself, and typically moves a centre by 0.1 eV, or by 0.3 for an early metal's d and 0.7 for a metal's p."}, "notes": ["Our DFT code projects the states on free atoms' orbitals, made orthogonal by Löwdin's method, and our own script averages over energy, so counts and shares are approximate.", "A shell's centre is the mean energy of the middle 80% of its filled states, over all its element's atoms, and its marks are the means around their 10% and 90% points. Its count includes its share of the bonds, so a formally empty shell has one too.", "Energies are from the Fermi level, and states are counted down to −12 eV, or −17 for Y 4d, Ga 4s and Ga 4p. A shell may have gaps between its marks, so its centre is a mean and needn't be a level. Weight in a distant band can pull a mark far out, and the centre too.", "Densities of states are of both spins, and are converged to about 5%, except beside narrow peaks and in dips. Those at the Fermi level are averaged over about 0.1 eV, so beside a steep edge they take in its tail.", "The rest of the states lies in shells that aren't named, such as most elements' outer s, or in no orbital, as between the atoms. Most metals' empty p shells aren't projected on, so their neighbours' counts and shares take in part of that weight.", "The d shell of Y is wide enough to take in part of the neighbours' states, so its weight in the filled states and at the Fermi level can be too high."], "structure": {"cell": {"a": 4.428, "b": 10.702, "c": 14.669}, "sites": [["Y", "4c", 0, 0.1384, 0.25], ["Y", "8f", 0, 0.4086, 0.109], ["Ag", "8f", 0, 0.2955, 0.5986], ["Ga", "4c", 0, 0.8513, 0.25], ["Ga", "8f", 0, 0.1053, 0.0405]], "relaxed_in": "r²SCAN", "starting_structure": "a calculated one from the Alexandria database"}, "values": {"filled_shells": {"Y 4d": {"electrons_per_atom": 2.0, "centre_eV": -1.98, "lower_mark_eV": -6.2, "upper_mark_eV": -0.3}, "Ag 4d": {"electrons_per_atom": 9.7, "centre_eV": -5.3, "lower_mark_eV": -5.9, "upper_mark_eV": -4.5}, "Ga 4s": {"electrons_per_atom": 1.2, "centre_eV": -6.4, "lower_mark_eV": -8.3, "upper_mark_eV": -2.5}, "Ga 4p": {"electrons_per_atom": 2.6, "centre_eV": -2.03, "lower_mark_eV": -5.6, "upper_mark_eV": -0.4}}, "states_at_the_fermi_level_per_eV_per_atom": 0.52, "mean_states_per_eV_per_atom_in_ranges_from_the_fermi_level": {"−1.5 to 0 eV": 0.65, "−0.3 to 0 eV": 0.6, "0 to 0.3 eV": 0.44, "0 to 1.5 eV": 0.5}, "shares_at_the_fermi_level_percent": {"Y 4d": 51, "Ga 4p": 36, "Ag 4d": 4, "Ga 4s": 1, "the rest": 7}, "states_at_the_fermi_level_per_eV_per_atom_of_its_element": {"Y 4d": 0.71, "Ag 4d": 0.074, "Ga 4s": 0.018, "Ga 4p": 0.5}}, "ground_state": {"method": "r²SCAN", "program": "our DFT code", "energy_above_hull_meV_per_atom": 35, "magnetic_order": "none"}, "notes_on_the_results": {"notes": ["Within 1.5 eV of the Fermi level the density of states, per eV and atom and averaged over about 0.1 eV, is highest (0.87) at −0.45 eV. It stays above half of that from −1.68 to +0.18 eV, which reaches beyond those 1.5 eV. Within 1.5 eV of the Fermi level it is lowest (0.26) at +1.35 eV."]}, "run_times": {"this_property": ["Our DFT code, r²SCAN single point with density of states (16 atoms, 243 k-points, 1,280-point k-mesh for the density of states): 83 s on 16 vCPUs (AMD EPYC)."]}}